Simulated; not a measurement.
{"formula": "SrHgPaCl6", "space_group": "P-31c", "property": "relaxed structure and formation energy", "method": {"name": "r²SCAN+rVV10", "program": "dft", "known_error": "On compounds of Pa to Cm in our tests, with or without rVV10, it missed over 50 measured formation enthalpies by 0.07 to 0.08 eV per atom and 147 volumes by 2.2% on average. Its competing phases and elements may have used any of our builds. Put on one zero, their energies agreed within 0.13 meV per atom in nine of ten, but about one magnetic run in fifty ended in another state."}, "notes": ["A learned potential took the relaxation's first steps, and DFT finished it. No distortion of lower symmetry was looked for, except any that an order of spins or orbitals brings, so the crystal may be unstable against one.", "The values with spin–orbit coupling rest on a further run, with no atom moved and the spins started along c. All the others leave it out. With Pa to Cm we haven't tested the coupling's effect on the formation energy against measurement, and it can differ much between functionals and between programs.", "The hull is built from a list of measured and predicted phases of these elements, in the same method. Most of those were relaxed by a learned potential and then loosely by DFT, which in a few left the potential's cell as it was.", "In our tests the cohesive energies of Th to Cm missed by up to 1 eV per atom.", "Our list of phases has no other structure of this formula, so none was compared.", "Few compounds of Pa have been made, so a missing competing phase is likelier than usual.", "A partly filled 5f shell has several states in r²SCAN, and a calculation can end in one that is up to 0.1 eV per atom above the lowest, with another gap and another ranking of the magnetic orders.", "The moments on protactinium are the spins alone, without the orbital moment, which opposes the spin and is usually as large or larger. The real moments on protactinium, and their order, may be quite different, or they may vanish.", "Protactinium has no stable isotope, so this crystal is radioactive.", "With spin–orbit coupling a gap in r²SCAN+rVV10 is usually too narrow, so it needn't be nearer the real one than the gap without.", "r²SCAN+rVV10 can choose the wrong magnetic order, or give one to a crystal that really has none."], "caution": "Some of these results are doubtful; see the notes after them.", "values": {"formation_energy_eV_per_atom": -2.117, "energy_above_hull_meV_per_atom": 136, "cohesive_energy_eV_per_atom": 4.05, "band_gap_eV": 1.24, "gap_is_direct": false, "least_direct_gap_eV": 1.27, "density_g_per_cm3": 3.75, "volume_Å3_per_atom": 35.97, "magnetic_order": "ferromagnetic", "kind_of_order_is_decided_in_this_method": false, "net_moment_μB_per_formula_unit": 1.0, "formation_energy_with_spin_orbit_eV_per_atom": -2.105, "band_gap_with_spin_orbit_eV": 0.98, "dimensions_of_bonding": 3, "is_polar": false, "nearest_neighbours_Å": {"Pa–Cl": 2.66, "Sr–Cl": 2.9, "Hg–Cl": 3.44}, "neighbours": {"Sr": "6 Cl at 2.90 Å [SrCl₆ octahedron, angles 74 to 100°]", "Hg": "6 Cl at 3.44 Å [HgCl₆ octahedron, angles 84 to 96°]", "Pa": "6 Cl at 2.66 Å [PaCl₆ octahedron, angles 82 to 100°]", "Cl": "1 Pa at 2.66 Å, 1 Sr at 2.90 Å and 1 Hg at 3.44 Å"}, "lowest_mixture_of_other_formulas": [{"formula": "PaCl4", "space_group": "I4_1/a", "share_of_atoms": 0.556, "formation_energy_eV_per_atom": -2.297, "structure_is_by_analogy": true}, {"formula": "SrCl2", "space_group": "Pnma", "share_of_atoms": 0.333, "formation_energy_eV_per_atom": -2.932, "structure_is_by_analogy": true}, {"formula": "Hg", "share_of_atoms": 0.111}], "energy_above_that_mixture_meV_per_atom": 136}, "structure": {"cell": {"a": 7.498, "c": 13.298}, "sites": [["Sr", "2c", "1/3", "2/3", 0.25], ["Hg", "2b", 0, 0, 0], ["Pa", "2d", "2/3", "1/3", 0.25], ["Cl", "12i", 0.0243, 0.4047, 0.6337]], "relaxed_in": "r²SCAN+rVV10", "before_relaxation": {"source": "a calculated one from the Alexandria database", "space_group": "P-31c", "cell": {"a": 7.458, "c": 17.743}, "sites": [["Sr", "2c", "1/3", "2/3", 0.25], ["Hg", "2b", 0, 0, 0], ["Pa", "2d", "2/3", "1/3", 0.25], ["Cl", "12i", 0.0264, 0.3868, 0.665]]}}, "notes_on_the_results": {"notes": ["The crystal's relaxation moved far from the starting structure.", "Through its 6 Cl, Sr shares edges with 3 Pa, and corners with 6 Hg. Through its 6 Cl, Hg shares corners with 6 Sr and 6 Pa. Through its 6 Cl, Pa shares edges with 3 Sr, and corners with 6 Hg.", "The crystal's strongest bonds, judged by their lengths, formed layers before its relaxation, and now form a three-dimensional network. A bond that joins them, Hg–Cl, has shortened from 4.05 to 3.44 Å.", "The formation energy is relative to fcc Sr (ferromagnetic in r²SCAN+rVV10, unlike the real metal; the moments lower that metal by about 8 meV per Sr atom), solid Hg, tetragonal Pa and Cl₂ molecules.", "The PaCl₄ in the mixture lies 2 meV per atom below a measured form, which is in space group I4_1/amd (COD 4031206).", "The SrCl₂ in the mixture lies 9 meV per atom below a measured form, which is in space group Fm-3m (COD 1541509).", "The magnetic order is undecided, since the lowest states are too close to rank with confidence. The spins lie 7.5 Å or more apart and hardly couple, so they would be paramagnetic at all but the lowest temperatures.", "The band gap is indirect, from Γ to M. Both edges of the gap belong to the majority spin. The least direct gap within one spin lies at M. r²SCAN puts the filled 5f levels of protactinium too high and the empty ones too low, so the real gap may be much wider than r²SCAN's, as it was by 1.5 to 2 eV in our tests of three dioxides."]}, "run_times": {"relaxation_and_ground_state": ["The learned potential PET-MAD, first guess at the structure, which DFT may not use (18 atoms): 9 s on 4 vCPUs (AMD EPYC).", "r²SCAN+rVV10 single point, 5 runs (18 atoms): from 17 s (12 k-points, light settings) to 31 s (18 k-points, spin-polarised, light settings) on 4 vCPUs (Intel Xeon), summing to 2.2 min.", "r²SCAN+rVV10 single point, 10 runs (spin-polarised, light settings): from 6 s (18 atoms, 32 k-points) to 58 s (36 atoms, 16 k-points) on 16 vCPUs, summing to 4.0 min.", "r²SCAN+rVV10 relaxation, 4 runs (18 atoms, spin-polarised): from 14 s (18 k-points, 2 steps) to 61 s (12 k-points, 10 steps) on 16 vCPUs (Intel Xeon), summing to 2.6 min.", "r²SCAN+rVV10 single point with band energies, 3 runs (18 atoms, spin-polarised): from 10 s (75 k-points, bands at 20 k-points) to 34 s (12 k-points, bands at 15 k-points) on 16 vCPUs, summing to 54 s.", "r²SCAN+rVV10+SOC single point with band energies, 2 runs (18 atoms, 12 k-points): 18 s (bands at 15 k-points) and 18 s (with a search for the band edges over many further k-points) on 16 vCPUs (AMD EPYC).", "Together these used 2.3 vCPU-hours."]}}